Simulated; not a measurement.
{"formula": "Sc8Si3Te4S", "space_group": "R-3m", "property": "electric field gradients and quadrupole couplings", "method": {"name": "r²SCAN", "program": "dft", "known_error": "In our tests on 74 crystals, 83 quadrupole couplings of various elements lay typically 10% from the measured ones, and within 25% four times in five, though small ones can be far off."}, "notes": ["The gradients are for atoms at rest. Vzz is the tensor's principal value of largest size. A coupling is the size of eQVzz/h, for the isotope's tabulated quadrupole moment Q (Stone, IAEA, INDC(NDS)-0833, 2021). A site's number counts its element's sites in the structure's order.", "Spin–orbit coupling is left out, which can move the gradients at and beside Te. In our tests it moved some heavy elements' by next to nothing, and Bi's in Bi₂Se₃ by over half."], "caution": "Some of these results are doubtful; see the notes after them.", "structure": {"cell": {"a": 7.929, "c": 19.992}, "sites": [["Sc", "6c", 0, 0, 0.2391], ["Sc", "18h", 0.1647, 0.8353, 0.0957], ["Si", "9d", 0.5, 0, 0.5], ["Te", "3a", 0, 0, 0], ["Te", "9e", 0.5, 0, 0], ["S", "3b", 0, 0, 0.5]], "relaxed_in": "r²SCAN", "starting_structure": "a calculated one from the Alexandria database"}, "values": {"sites": {"Sc1": {"Vzz_1e21_V_per_m2": 0.07, "asymmetry": 0.0, "Vzz_axis": "along c", "isotope": "45Sc", "quadrupole_coupling_size_MHz": 0.39, "highest_NQR_line_MHz": 0.084}, "Sc2": {"Vzz_1e21_V_per_m2": 2.28, "asymmetry": 0.22, "Vzz_axis": "along its bonds to S and Te", "isotope": "45Sc", "quadrupole_coupling_size_MHz": 12.1, "highest_NQR_line_MHz": 2.59}, "Si": {"Vzz_1e21_V_per_m2": 0.27, "asymmetry": 0.71}, "Te1": {"Vzz_1e21_V_per_m2": 3.6, "asymmetry": 0.0}, "Te2": {"Vzz_1e21_V_per_m2": 5.06, "asymmetry": 0.41}, "S": {"Vzz_1e21_V_per_m2": -0.29, "asymmetry": 0.0, "isotope": "33S", "quadrupole_coupling_size_MHz": 0.479, "highest_NQR_line_MHz": 0.239}}}, "ground_state": {"method": "r²SCAN", "program": "dft", "energy_above_hull_meV_per_atom": 18, "magnetic_order": "none"}, "notes_on_the_results": {"notes": ["At Si, Te1, Te2 and S, a coarser mesh of k-points may change the gradient by up to a quarter, or by 0.04 × 10²¹ V/m² where it is small."]}, "run_times": {"this_property": ["r²SCAN single point with electric field gradients, 2 runs (16 atoms): 9 s (320 k-points) and 16 s (8×8×8 k-mesh) on 16 vCPUs (AMD EPYC)."]}}